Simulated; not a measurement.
{"formula": "Cs2NaInBr4", "space_group": "P2/m", "property": "relaxed structure and formation energy", "method": {"name": "r²SCAN+rVV10", "program": "dft"}, "notes": ["A learned potential took the relaxation's first steps, and DFT finished it. No distortion of lower symmetry was looked for, except any that an order of spins or orbitals brings, so the crystal may be unstable against one.", "The hull is built from a list of measured and predicted phases of these elements, in the same method. Most of those were relaxed by a learned potential and then loosely by DFT, which in a few left the potential's cell as it was.", "A label such as Cs1 counts that element's sites, in the structure's order.", "The formation energy is relative to bcc Cs, bcc Na, fcc In and solid Br₂.", "Our list of phases has no other structure of this formula, so none was compared.", "The gap of a halide in r²SCAN+rVV10 is typically 25 to 35% too narrow, by our tests."], "values": {"formation_energy_eV_per_atom": -1.588, "energy_above_hull_meV_per_atom": 86, "cohesive_energy_eV_per_atom": 3.0, "band_gap_eV": 2.91, "gap_is_direct": false, "least_direct_gap_eV": 3.13, "density_g_per_cm3": 3.93, "volume_Å3_per_atom": 38.15, "magnetic_order": "none", "dimensions_of_bonding": 3, "is_polar": false, "nearest_neighbours_Å": {"Na–Br": 3.07, "In–Br": 3.27, "Cs–Br": 3.48}, "neighbours": {"Cs1": "6 Br (2 at 3.48 and 4 at 3.50 Å) [CsBr₆ octahedron, angles 81 to 99°]", "Cs2": "6 Br (4 at 3.62 and 2 at 3.66 Å) [CsBr₆ octahedron, angles 81 to 99°]", "Na": "6 Br (2 at 3.07 and 4 at 3.13 Å) [NaBr₆ octahedron, angles 83 to 97°]", "In": "6 Br (4 at 3.27 and 2 at 3.28 Å) [InBr₆ octahedron, angles 81 to 99°]", "Br1": "2 Na at 3.13 Å, 1 In at 3.28 Å and 3 Cs (1 at 3.48 and 2 at 3.62 Å)", "Br2": "1 Na at 3.07 Å, 2 In at 3.27 Å and 3 Cs (2 at 3.50 and 1 at 3.66 Å)"}, "lowest_mixture_of_other_formulas": [{"formula": "Cs3InBr6", "space_group": "P4_2/m", "share_of_atoms": 0.417, "formation_energy_eV_per_atom": -1.702, "structure_is_by_analogy": true}, {"formula": "CsBr", "space_group": "Pm-3m", "share_of_atoms": 0.25, "formation_energy_eV_per_atom": -2.06, "structure_is_from": "the Materials Project"}, {"formula": "NaBr", "space_group": "Fm-3m", "share_of_atoms": 0.25, "formation_energy_eV_per_atom": -1.8, "structure_is_from": "the Materials Project"}, {"formula": "In", "share_of_atoms": 0.083}], "energy_above_that_mixture_meV_per_atom": 86}, "structure": {"cell": {"a": 8.284, "b": 4.707, "c": 8.266, "beta": 108.73}, "sites": [["Cs", "1a", 0, 0, 0], ["Cs", "1e", 0.5, 0.5, 0], ["Na", "1f", 0, 0.5, 0.5], ["In", "1g", 0.5, 0, 0.5], ["Br", "2m", 0.2221, 0, 0.7065], ["Br", "2n", 0.2445, 0.5, 0.2888]], "relaxed_in": "r²SCAN+rVV10", "before_relaxation": {"source": "a calculated one from the Alexandria database", "space_group": "P2/m", "cell": {"a": 8.425, "b": 4.865, "c": 8.433, "beta": 109.13}, "sites": [["Cs", "1a", 0, 0, 0], ["Cs", "1e", 0.5, 0.5, 0], ["Na", "1f", 0, 0.5, 0.5], ["In", "1g", 0.5, 0, 0.5], ["Br", "2m", 0.2264, 0, 0.711], ["Br", "2n", 0.2458, 0.5, 0.2864]]}}, "notes_on_the_results": {"notes": ["Through its 6 Br, Na shares edges with 2 Na and 4 In. Through its 6 Br, In shares edges with 4 Na and 2 In. That count leaves out Cs.", "No moments survive from a start with parallel spins.", "The band gap is indirect, from the zone-boundary point k = (0, 0.5, 0.5) to the zone-boundary point k = (0, 0, 0.5). The least direct gap lies at the zone-boundary point k = (0, 0, 0.5). Here k is in the reciprocal axes of the conventional cell."], "on_the_method": {"known_error": "On compounds with a large volume per atom in our tests, it missed measured formation enthalpies by 0.06 eV per atom and volumes by 1.7% on average. Its competing phases and elements may have used any of our builds. Put on one zero, their energies agreed within 0.13 meV per atom in nine of ten, but about one magnetic run in fifty ended in another state."}}, "run_times": {"relaxation_and_ground_state": ["The learned potential PET-MAD, first guess at the structure, which DFT may not use (8 atoms): 13 s on 4 vCPUs (AMD EPYC).", "r²SCAN+rVV10 single point (8 atoms, 32 k-points, spin-polarised): 16 s on 4 vCPUs (Intel Xeon).", "r²SCAN+rVV10 relaxation (8 atoms, 32 k-points, 6 steps): 27 s on 4 vCPUs (Intel Xeon).", "r²SCAN+rVV10 relaxation (8 atoms, 120 k-points, 2 steps): 5 s on 16 vCPUs (AMD EPYC).", "r²SCAN+rVV10 single point with band energies (8 atoms, 32 k-points, bands at 90 k-points): 6 s on 16 vCPUs (AMD EPYC).", "r²SCAN+rVV10 single point with band energies (8 atoms, 32 k-points, bands at 51 k-points): 20 s on 4 vCPUs (Intel Xeon).", "Together these used 8.0 vCPU-minutes."]}}